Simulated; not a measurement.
{"material": "amorphous Zr₀.₆Y₀.₄O₁.₈ on GaN", "family": "amorphous insulators on GaN and silicon carbide", "design": {"channel": "GaN", "host": "Zr", "guest": "Y", "share": 0.4, "nitrogen": 0}, "what": "one periodic stack of amorphous Zr₀.₆Y₀.₄O₁.₈ and GaN(0001), with two interfaces", "formula": "Ga120Y14Zr21H18N120O72", "method": "Quenched from the melt with the learned potential PET-MAD, and partly relaxed in r²SCAN with the channel's inner planes held. The barriers use this stack's line-up, HSE06 edges for the channel, and dielectric-dependent PBE0 edges for the vibrating glass. The channel is two mirrored halves, whose backs are capped with hydrogen and face each other across a gap.", "check_against_measurements": {"summary": "Barriers for holes were compared with 18 photoemission values from three groups, mostly of simple oxides on GaN. A change of insulator within one group's values was 0.63 eV off, against 1.03 eV for predicting no change, but among the metal oxides alone it was hardly better than predicting no change. Barriers for electrons failed the same check (1.6 eV off, no better than no change), and oxynitrides, the interface's own dipole and the other properties are unchecked.", "properties": {"barrier for holes": {"bar": "missed, with an error in a change of 0.63 eV, where 0.5 was allowed and predicting no change gives 1.03", "least_change_taken_as_resolved": "0.65 eV"}}, "failed": {"barrier for electrons": "an error in a change of 1.63 eV, against a bar of 0.50 and 1.60 for predicting no change"}}, "caveats": ["The hybrid's gaps of these glasses can miss those of real films by about 2 eV either way. Silica's is 9.9 eV against a measured 8.9 (Afanas'ev and Stesmans, 2000), and MgO's barriers on GaN are 2.3 eV for holes and 0.1 for electrons, against a measured 1.2 and 2.8 (Supardan and colleagues, 2019)."], "caution": "Some of these results are doubtful; see the notes after them.", "against_photoemission": "This very pair wasn't compared. In the check's ZrO₂ on GaN, the insulator's conduction edge over the channel's valence edge is 0.32 eV below one group's measured value, and the barrier for holes is 0.75 eV above one group's measured value. This design may miss by another amount.", "quench_ps": 13.8, "barriers_ev": {"electrons": 1.8, "holes": 0.74}, "r2scan_gap_at_one_k_point_ev": 2.279, "largest_force_left_ev_angstrom": 0.046, "structure_from_learned_potential": {"lattice_angstrom": [[9.567, 5.524, 0.0], [-9.567, 5.524, 0.0], [0.0, 0.0, 44.894]], "sites_fractional": [["Ga", 0.9994, 0.5006, 0.6254], ["Ga", 0.1697, 0.8349, 0.6173], ["Ga", 0.0052, 0.0057, 0.6254], ["Ga", 0.1709, 0.3377, 0.6249], ["Ga", 0.3421, 0.6668, 0.6261], ["Ga", 0.3356, 0.1699, 0.6247], ["Ga", 0.5035, 0.4995, 0.6245], ["Ga", 0.6713, 0.8336, 0.6254], ["Ga", 0.5064, 0.0008, 0.6261], ["Ga", 0.6665, 0.3341, 0.623], ["Ga", 0.8385, 0.6678, 0.6247], ["Ga", 0.8354, 0.1683, 0.6258], ["N", 0.1718, 0.6672, 0.6117], ["N", 0.3389, 0.0017, 0.6112], ["N", 0.1692, 0.1697, 0.6105], ["N", 0.3372, 0.5011, 0.6104], ["N", 0.5037, 0.8327, 0.611], ["N", 0.501, 0.3339, 0.6092], ["N", 0.6709, 0.6676, 0.6108], ["N", 0.8361, 0.0021, 0.6111], ["N", 0.6698, 0.1675, 0.6106], ["N", 0.8358, 0.5016, 0.6101], ["N", 0.0049, 0.8392, 0.6098], ["N", 0.0013, 0.3349, 0.6109], ["Ga", 0.1674, 0.6645, 0.5668], ["Ga", 0.3363, 0.0023, 0.5666], ["Ga", 0.1668, 0.1672, 0.5673], ["Ga", 0.3338, 0.4997, 0.5671], ["Ga", 0.5006, 0.833, 0.5676], ["Ga", 0.5003, 0.334, 0.5666], ["Ga", 0.6668, 0.6667, 0.5674], ["Ga", 0.8335, 0.0004, 0.5675], ["Ga", 0.6675, 0.1666, 0.5672], ["Ga", 0.8338, 0.5003, 0.567], ["Ga", 0.9988, 0.8344, 0.5661], ["Ga", 0.9998, 0.333, 0.5675], ["N", 0.0, 0.5, 0.5529], ["N", 0.1667, 0.8333, 0.5529], ["N", 0.0, 0.0, 0.5529], ["N", 0.1667, 0.3333, 0.5529], ["N", 0.3333, 0.6667, 0.5529], ["N", 0.3333, 0.1667, 0.5529], ["N", 0.5, 0.5, 0.5529], ["N", 0.6667, 0.8333, 0.5529], ["N", 0.5, 0.0, 0.5529], ["N", 0.6667, 0.3333, 0.5529], ["N", 0.8333, 0.6667, 0.5529], ["N", 0.8333, 0.1667, 0.5529], ["Ga", 0.0, 0.5, 0.5093], ["Ga", 0.1667, 0.8333, 0.5093], ["Ga", 0.0, 0.0, 0.5093], ["Ga", 0.1667, 0.3333, 0.5093], ["Ga", 0.3333, 0.6667, 0.5093], ["Ga", 0.3333, 0.1667, 0.5093], ["Ga", 0.5, 0.5, 0.5093], ["Ga", 0.6667, 0.8333, 0.5093], ["Ga", 0.5, 0.0, 0.5093], ["Ga", 0.6667, 0.3333, 0.5093], ["Ga", 0.8333, 0.6667, 0.5093], ["Ga", 0.8333, 0.1667, 0.5093], ["N", 0.1667, 0.6667, 0.495], ["N", 0.3333, 1.0, 0.495], ["N", 0.1667, 0.1667, 0.495], ["N", 0.3333, 0.5, 0.495], ["N", 0.5, 0.8333, 0.495], ["N", 0.5, 0.3333, 0.495], ["N", 0.6667, 0.6667, 0.495], ["N", 0.8333, 1.0, 0.495], ["N", 0.6667, 0.1667, 0.495], ["N", 0.8333, 0.5, 0.495], ["N", 0.0, 0.8333, 0.495], ["N", 1.0, 0.3333, 0.495], ["Ga", 0.1667, 0.6667, 0.4514], ["Ga", 0.3333, 1.0, 0.4514], ["Ga", 0.1667, 0.1667, 0.4514], ["Ga", 0.3333, 0.5, 0.4514], ["Ga", 0.5, 0.8333, 0.4514], ["Ga", 0.5, 0.3333, 0.4514], ["Ga", 0.6667, 0.6667, 0.4514], ["Ga", 0.8333, 1.0, 0.4514], ["Ga", 0.6667, 0.1667, 0.4514], ["Ga", 0.8333, 0.5, 0.4514], ["Ga", 0.0, 0.8333, 0.4514], ["Ga", 1.0, 0.3333, 0.4514], ["N", 0.0, 0.5, 0.4372], ["N", 0.1667, 0.8333, 0.4372], ["N", 0.0, 0.0, 0.4372], ["N", 0.1667, 0.3333, 0.4372], ["N", 0.3333, 0.6667, 0.4372], ["N", 0.3333, 0.1667, 0.4372], ["N", 0.5, 0.5, 0.4372], ["N", 0.6667, 0.8333, 0.4372], ["N", 0.5, 0.0, 0.4372], ["N", 0.6667, 0.3333, 0.4372], ["N", 0.8333, 0.6667, 0.4372], ["N", 0.8333, 0.1667, 0.4372], ["Ga", 0.0, 0.5, 0.3936], ["Ga", 0.1667, 0.8333, 0.3936], ["Ga", 0.0, 0.0, 0.3936], ["Ga", 0.1667, 0.3333, 0.3936], ["Ga", 0.3333, 0.6667, 0.3936], ["Ga", 0.3333, 0.1667, 0.3936], ["Ga", 0.5, 0.5, 0.3936], ["Ga", 0.6667, 0.8333, 0.3936], ["Ga", 0.5, 0.0, 0.3936], ["Ga", 0.6667, 0.3333, 0.3936], ["Ga", 0.8333, 0.6667, 0.3936], ["Ga", 0.8333, 0.1667, 0.3936], ["N", 0.1667, 0.6667, 0.3793], ["N", 0.3333, 1.0, 0.3793], ["N", 0.1667, 0.1667, 0.3793], ["N", 0.3333, 0.5, 0.3793], ["N", 0.5, 0.8333, 0.3793], ["N", 0.5, 0.3333, 0.3793], ["N", 0.6667, 0.6667, 0.3793], ["N", 0.8333, 1.0, 0.3793], ["N", 0.6667, 0.1667, 0.3793], ["N", 0.8333, 0.5, 0.3793], ["N", 0.0, 0.8333, 0.3793], ["N", 1.0, 0.3333, 0.3793], ["H", 0.3333, 1.0, 0.3566], ["H", 0.1667, 0.1667, 0.3566], ["H", 0.3333, 0.5, 0.3566], ["H", 0.5, 0.8333, 0.3566], ["H", 0.6667, 0.6667, 0.3566], ["H", 0.6667, 0.1667, 0.3566], ["H", 0.8333, 0.5, 0.3566], ["H", 0.0, 0.8333, 0.3566], ["H", 1.0, 0.3333, 0.3566], ["Ga", 0.0042, 0.5015, 0.001], ["Ga", 0.1667, 0.8341, 0.9989], ["Ga", 0.9976, 0.9963, 0.9994], ["Ga", 0.1607, 0.3258, 0.0011], ["Ga", 0.3334, 0.6656, 0.9999], ["Ga", 0.3362, 0.1642, 0.9985], ["Ga", 0.495, 0.4974, 0.0], ["Ga", 0.6665, 0.833, 0.0004], ["Ga", 0.5016, 0.9983, 0.9977], ["Ga", 0.6694, 0.3341, 0.0011], ["Ga", 0.8301, 0.665, 0.0038], ["Ga", 0.835, 0.1673, 0.001], ["N", 0.1695, 0.6697, 0.0142], ["N", 0.3371, 0.9993, 0.0136], ["N", 0.1676, 0.1609, 0.0135], ["N", 0.3279, 0.4957, 0.0143], ["N", 0.5001, 0.8335, 0.0139], ["N", 0.5012, 0.3328, 0.014], ["N", 0.6607, 0.6639, 0.0149], ["N", 0.8333, 0.9997, 0.0146], ["N", 0.6654, 0.1649, 0.0135], ["N", 0.8346, 0.499, 0.0152], ["N", 0.9994, 0.8327, 0.0146], ["N", 0.9991, 0.3335, 0.0153], ["Ga", 0.1676, 0.6678, 0.0576], ["Ga", 0.3343, 0.9999, 0.0571], ["Ga", 0.1672, 0.1655, 0.0574], ["Ga", 0.3327, 0.4997, 0.0577], ["Ga", 0.5, 0.8338, 0.0574], ["Ga", 0.4999, 0.333, 0.0576], ["Ga", 0.6651, 0.6663, 0.0582], ["Ga", 0.8336, 0.9999, 0.0579], ["Ga", 0.6658, 0.1656, 0.0575], ["Ga", 0.8336, 0.4993, 0.0584], ["Ga", 0.0011, 0.8342, 0.0579], ["Ga", 0.9999, 0.3335, 0.0583], ["N", 0.0, 0.5, 0.0721], ["N", 0.1667, 0.8333, 0.0721], ["N", 0.0, 0.0, 0.0721], ["N", 0.1667, 0.3333, 0.0721], ["N", 0.3333, 0.6667, 0.0721], ["N", 0.3333, 0.1667, 0.0721], ["N", 0.5, 0.5, 0.0721], ["N", 0.6667, 0.8333, 0.0721], ["N", 0.5, 0.0, 0.0721], ["N", 0.6667, 0.3333, 0.0721], ["N", 0.8333, 0.6667, 0.0721], ["N", 0.8333, 0.1667, 0.0721], ["Ga", 0.0, 0.5, 0.1157], ["Ga", 0.1667, 0.8333, 0.1157], ["Ga", 0.0, 0.0, 0.1157], ["Ga", 0.1667, 0.3333, 0.1157], ["Ga", 0.3333, 0.6667, 0.1157], ["Ga", 0.3333, 0.1667, 0.1157], ["Ga", 0.5, 0.5, 0.1157], ["Ga", 0.6667, 0.8333, 0.1157], ["Ga", 0.5, 0.0, 0.1157], ["Ga", 0.6667, 0.3333, 0.1157], ["Ga", 0.8333, 0.6667, 0.1157], ["Ga", 0.8333, 0.1667, 0.1157], ["N", 0.1667, 0.6667, 0.13], ["N", 0.3333, 1.0, 0.13], ["N", 0.1667, 0.1667, 0.13], ["N", 0.3333, 0.5, 0.13], ["N", 0.5, 0.8333, 0.13], ["N", 0.5, 0.3333, 0.13], ["N", 0.6667, 0.6667, 0.13], ["N", 0.8333, 1.0, 0.13], ["N", 0.6667, 0.1667, 0.13], ["N", 0.8333, 0.5, 0.13], ["N", 0.0, 0.8333, 0.13], ["N", 1.0, 0.3333, 0.13], ["Ga", 0.1667, 0.6667, 0.1736], ["Ga", 0.3333, 1.0, 0.1736], ["Ga", 0.1667, 0.1667, 0.1736], ["Ga", 0.3333, 0.5, 0.1736], ["Ga", 0.5, 0.8333, 0.1736], ["Ga", 0.5, 0.3333, 0.1736], ["Ga", 0.6667, 0.6667, 0.1736], ["Ga", 0.8333, 1.0, 0.1736], ["Ga", 0.6667, 0.1667, 0.1736], ["Ga", 0.8333, 0.5, 0.1736], ["Ga", 0.0, 0.8333, 0.1736], ["Ga", 1.0, 0.3333, 0.1736], ["N", 0.0, 0.5, 0.1878], ["N", 0.1667, 0.8333, 0.1878], ["N", 0.0, 0.0, 0.1878], ["N", 0.1667, 0.3333, 0.1878], ["N", 0.3333, 0.6667, 0.1878], ["N", 0.3333, 0.1667, 0.1878], ["N", 0.5, 0.5, 0.1878], ["N", 0.6667, 0.8333, 0.1878], ["N", 0.5, 0.0, 0.1878], ["N", 0.6667, 0.3333, 0.1878], ["N", 0.8333, 0.6667, 0.1878], ["N", 0.8333, 0.1667, 0.1878], ["Ga", 0.0, 0.5, 0.2314], ["Ga", 0.1667, 0.8333, 0.2314], ["Ga", 0.0, 0.0, 0.2314], ["Ga", 0.1667, 0.3333, 0.2314], ["Ga", 0.3333, 0.6667, 0.2314], ["Ga", 0.3333, 0.1667, 0.2314], ["Ga", 0.5, 0.5, 0.2314], ["Ga", 0.6667, 0.8333, 0.2314], ["Ga", 0.5, 0.0, 0.2314], ["Ga", 0.6667, 0.3333, 0.2314], ["Ga", 0.8333, 0.6667, 0.2314], ["Ga", 0.8333, 0.1667, 0.2314], ["N", 0.1667, 0.6667, 0.2457], ["N", 0.3333, 1.0, 0.2457], ["N", 0.1667, 0.1667, 0.2457], ["N", 0.3333, 0.5, 0.2457], ["N", 0.5, 0.8333, 0.2457], ["N", 0.5, 0.3333, 0.2457], ["N", 0.6667, 0.6667, 0.2457], ["N", 0.8333, 1.0, 0.2457], ["N", 0.6667, 0.1667, 0.2457], ["N", 0.8333, 0.5, 0.2457], ["N", 0.0, 0.8333, 0.2457], ["N", 1.0, 0.3333, 0.2457], ["H", 0.3333, 1.0, 0.2684], ["H", 0.1667, 0.1667, 0.2684], ["H", 0.3333, 0.5, 0.2684], ["H", 0.5, 0.8333, 0.2684], ["H", 0.6667, 0.6667, 0.2684], ["H", 0.6667, 0.1667, 0.2684], ["H", 0.8333, 0.5, 0.2684], ["H", 0.0, 0.8333, 0.2684], ["H", 1.0, 0.3333, 0.2684], ["O", 0.8391, 0.176, 0.9598], ["O", 0.4487, 0.2264, 0.8413], ["O", 0.6683, 0.8287, 0.9591], ["O", 0.0453, 0.4074, 0.8118], ["O", 0.685, 0.8334, 0.667], ["O", 0.527, 0.178, 0.9099], ["O", 0.4656, 0.4677, 0.9593], ["Zr", 0.0674, 0.6328, 0.8051], ["Y", 0.2587, 0.2289, 0.8682], ["O", 0.6556, 0.3348, 0.6637], ["Zr", 0.3816, 0.7863, 0.8665], ["Zr", 0.3092, 0.2649, 0.7525], ["Zr", 0.7456, 0.9449, 0.8735], ["O", 0.9654, 0.9838, 0.958], ["O", 0.9272, 0.7086, 0.9076], ["O", 0.2389, 0.65, 0.8381], ["O", 0.6735, 0.2517, 0.7867], ["O", 0.815, 0.8209, 0.7756], ["O", 0.6844, 0.1397, 0.7211], ["O", 0.1717, 0.8228, 0.786], ["O", 0.9066, 0.5484, 0.7781], ["Y", 0.0798, 0.37, 0.7599], ["O", 0.258, 0.3695, 0.7812], ["Zr", 0.2875, 0.5217, 0.8135], ["O", 0.925, 0.9692, 0.9012], ["O", 0.1266, 0.2777, 0.9012], ["O", 0.9766, 0.8413, 0.7273], ["Zr", 0.8275, 0.8078, 0.9332], ["Zr", 0.1712, 0.5689, 0.6942], ["O", 0.4224, 0.9716, 0.758], ["Y", 0.7821, 0.6139, 0.7521], ["O", 0.5705, 0.952, 0.8939], ["O", 0.2013, 0.7326, 0.7175], ["O", 0.8266, 0.3809, 0.9075], ["O", 0.3526, 0.4431, 0.8457], ["O", 0.5032, 0.4899, 0.6657], ["O", 0.3702, 0.1684, 0.9578], ["Zr", 0.9858, 0.1509, 0.9298], ["Zr", 0.5976, 0.3671, 0.8123], ["Y", 0.666, 0.7187, 0.8126], ["Y", 0.5692, 0.1306, 0.8628], ["O", 0.1571, 0.3427, 0.6657], ["O", 0.4604, 0.6767, 0.7931], ["O", 0.4301, 0.4145, 0.7209], ["O", 0.1494, 0.049, 0.838], ["O", 0.3909, 0.6409, 0.9009], ["O", 0.1181, 0.2079, 0.7302], ["O", 0.1576, 0.0561, 0.7677], ["Zr", 0.0204, 0.1903, 0.6909], ["O", 0.3838, 0.153, 0.724], ["O", 0.5532, 0.7664, 0.8521], ["Y", 0.8175, 0.522, 0.8694], ["O", 0.8152, 0.6582, 0.9626], ["O", 0.8368, 0.1685, 0.6685], ["O", 0.2139, 0.0349, 0.8974], ["Zr", 0.5174, 0.3479, 0.9332], ["O", 0.9928, 0.6826, 0.8436], ["Y", 0.2026, 0.9126, 0.7387], ["Zr", 0.4915, 0.3161, 0.6902], ["O", 0.53, 0.9924, 0.6657], ["O", 0.666, 0.3731, 0.7243], ["O", 0.3183, 0.8318, 0.9068], ["O", 0.8285, 0.8563, 0.8471], ["Zr", 0.6522, 0.9761, 0.6946], ["O", 0.5205, 0.9955, 0.9548], ["O", 0.8212, 0.1305, 0.904], ["Zr", 0.9501, 0.0031, 0.7572], ["O", 0.0012, 0.0186, 0.6668], ["O", 0.7353, 0.3376, 0.841], ["O", 0.6706, 0.5055, 0.9084], ["O", 0.5322, 0.8041, 0.7184], ["O", 0.6637, 0.7735, 0.9064], ["Zr", 0.5023, 0.8082, 0.9313], ["O", 0.9988, 0.5085, 0.6662], ["O", 0.1738, 0.8664, 0.9591], ["O", 0.9171, 0.1498, 0.7759], ["Y", 0.8355, 0.2348, 0.8119], ["O", 0.7291, 0.0753, 0.8441], ["Zr", 0.8539, 0.8243, 0.6914], ["Y", 0.2819, 0.4581, 0.9318], ["O", 0.8795, 0.7042, 0.6637], ["O", 0.4344, 0.2313, 0.7815], ["Y", 0.5347, 0.5739, 0.8788], ["O", 0.6855, 0.6676, 0.7136], ["Y", 0.293, 0.0313, 0.8097], ["Zr", 0.872, 0.5371, 0.9373], ["O", 0.6913, 0.3486, 0.9584], ["O", 0.0103, 0.5216, 0.9604], ["Y", 0.3792, 0.7498, 0.7555], ["O", 0.8529, 0.0019, 0.7156], ["O", 0.6588, 0.5417, 0.8431], ["O", 0.3453, 0.6448, 0.6672], ["O", 0.0097, 0.3733, 0.714], ["Y", 0.0231, 0.8778, 0.8679], ["Zr", 0.7059, 0.1834, 0.9295], ["Zr", 0.4838, 0.608, 0.6999], ["O", 0.624, 0.5255, 0.7853], ["Y", 0.8103, 0.3416, 0.6945], ["O", 0.1291, 0.2966, 0.9607], ["Zr", 0.5598, 0.1746, 0.7494], ["Zr", 0.3073, 0.9864, 0.9288], ["O", 0.3969, 0.3741, 0.9037], ["O", 0.1948, 0.5886, 0.7765], ["O", 0.3441, 0.1783, 0.6647], ["O", 0.397, 0.9492, 0.8424], ["O", 0.3542, 0.6635, 0.959], ["O", 0.3016, 0.5515, 0.724]]}, "structure_after_r2scan": {"lattice_angstrom": [[9.567, 5.524, 0.0], [-9.567, 5.524, 0.0], [0.0, 0.0, 44.894]], "sites_fractional": [["Ga", 0.9968, 0.4997, 0.6255], ["Ga", 0.1676, 0.8347, 0.6179], ["Ga", 0.0024, 0.0053, 0.6255], ["Ga", 0.168, 0.3366, 0.6251], ["Ga", 0.339, 0.6659, 0.6262], ["Ga", 0.3332, 0.1696, 0.625], ["Ga", 0.5009, 0.4992, 0.6247], ["Ga", 0.6684, 0.833, 0.6256], ["Ga", 0.5032, 0.9998, 0.6263], ["Ga", 0.6635, 0.3333, 0.6233], ["Ga", 0.8355, 0.6671, 0.6248], ["Ga", 0.8326, 0.1677, 0.6259], ["N", 0.1694, 0.6668, 0.6117], ["N", 0.3367, 0.0017, 0.6112], ["N", 0.1668, 0.1691, 0.6106], ["N", 0.3347, 0.5004, 0.6105], ["N", 0.5013, 0.8321, 0.6111], ["N", 0.4987, 0.3339, 0.6093], ["N", 0.6683, 0.6672, 0.6109], ["N", 0.8336, 0.0016, 0.6112], ["N", 0.6672, 0.1668, 0.6107], ["N", 0.8332, 0.501, 0.6102], ["N", 0.0026, 0.8385, 0.6101], ["N", 0.9987, 0.3343, 0.6109], ["Ga", 0.1673, 0.6647, 0.567], ["Ga", 0.3361, 0.0023, 0.5668], ["Ga", 0.1666, 0.1672, 0.5674], ["Ga", 0.3336, 0.4996, 0.5673], ["Ga", 0.5004, 0.833, 0.5677], ["Ga", 0.5, 0.334, 0.5667], ["Ga", 0.6664, 0.6667, 0.5675], ["Ga", 0.833, 0.0004, 0.5677], ["Ga", 0.6673, 0.1667, 0.5674], ["Ga", 0.8333, 0.5001, 0.5671], ["Ga", 0.9986, 0.8343, 0.5664], ["Ga", 0.9995, 0.3328, 0.5676], ["N", 0.0, 0.5, 0.5529], ["N", 0.1667, 0.8333, 0.5529], ["N", 0.0, 0.0, 0.5529], ["N", 0.1667, 0.3333, 0.5529], ["N", 0.3333, 0.6667, 0.5529], ["N", 0.3333, 0.1667, 0.5529], ["N", 0.5, 0.5, 0.5529], ["N", 0.6667, 0.8333, 0.5529], ["N", 0.5, 0.0, 0.5529], ["N", 0.6667, 0.3333, 0.5529], ["N", 0.8333, 0.6667, 0.5529], ["N", 0.8333, 0.1667, 0.5529], ["Ga", 0.0, 0.5, 0.5093], ["Ga", 0.1667, 0.8333, 0.5093], ["Ga", 0.0, 0.0, 0.5093], ["Ga", 0.1667, 0.3333, 0.5093], ["Ga", 0.3333, 0.6667, 0.5093], ["Ga", 0.3333, 0.1667, 0.5093], ["Ga", 0.5, 0.5, 0.5093], ["Ga", 0.6667, 0.8333, 0.5093], ["Ga", 0.5, 0.0, 0.5093], ["Ga", 0.6667, 0.3333, 0.5093], ["Ga", 0.8333, 0.6667, 0.5093], ["Ga", 0.8333, 0.1667, 0.5093], ["N", 0.1667, 0.6667, 0.495], ["N", 0.3333, 1.0, 0.495], ["N", 0.1667, 0.1667, 0.495], ["N", 0.3333, 0.5, 0.495], ["N", 0.5, 0.8333, 0.495], ["N", 0.5, 0.3333, 0.495], ["N", 0.6667, 0.6667, 0.495], ["N", 0.8333, 1.0, 0.495], ["N", 0.6667, 0.1667, 0.495], ["N", 0.8333, 0.5, 0.495], ["N", 0.0, 0.8333, 0.495], ["N", 1.0, 0.3333, 0.495], ["Ga", 0.1667, 0.6667, 0.4514], ["Ga", 0.3333, 1.0, 0.4514], ["Ga", 0.1667, 0.1667, 0.4514], ["Ga", 0.3333, 0.5, 0.4514], ["Ga", 0.5, 0.8333, 0.4514], ["Ga", 0.5, 0.3333, 0.4514], ["Ga", 0.6667, 0.6667, 0.4514], ["Ga", 0.8333, 1.0, 0.4514], ["Ga", 0.6667, 0.1667, 0.4514], ["Ga", 0.8333, 0.5, 0.4514], ["Ga", 0.0, 0.8333, 0.4514], ["Ga", 1.0, 0.3333, 0.4514], ["N", 0.0, 0.5, 0.4372], ["N", 0.1667, 0.8333, 0.4372], ["N", 0.0, 0.0, 0.4372], ["N", 0.1667, 0.3333, 0.4372], ["N", 0.3333, 0.6667, 0.4372], ["N", 0.3333, 0.1667, 0.4372], ["N", 0.5, 0.5, 0.4372], ["N", 0.6667, 0.8333, 0.4372], ["N", 0.5, 0.0, 0.4372], ["N", 0.6667, 0.3333, 0.4372], ["N", 0.8333, 0.6667, 0.4372], ["N", 0.8333, 0.1667, 0.4372], ["Ga", 0.0, 0.5, 0.3936], ["Ga", 0.1667, 0.8333, 0.3936], ["Ga", 0.0, 0.0, 0.3936], ["Ga", 0.1667, 0.3333, 0.3936], ["Ga", 0.3333, 0.6667, 0.3936], ["Ga", 0.3333, 0.1667, 0.3936], ["Ga", 0.5, 0.5, 0.3936], ["Ga", 0.6667, 0.8333, 0.3936], ["Ga", 0.5, 0.0, 0.3936], ["Ga", 0.6667, 0.3333, 0.3936], ["Ga", 0.8333, 0.6667, 0.3936], ["Ga", 0.8333, 0.1667, 0.3936], ["N", 0.1667, 0.6667, 0.3793], ["N", 0.3333, 1.0, 0.3793], ["N", 0.1667, 0.1667, 0.3793], ["N", 0.3333, 0.5, 0.3793], ["N", 0.5, 0.8333, 0.3793], ["N", 0.5, 0.3333, 0.3793], ["N", 0.6667, 0.6667, 0.3793], ["N", 0.8333, 1.0, 0.3793], ["N", 0.6667, 0.1667, 0.3793], ["N", 0.8333, 0.5, 0.3793], ["N", 0.0, 0.8333, 0.3793], ["N", 1.0, 0.3333, 0.3793], ["H", 0.3333, 1.0, 0.3566], ["H", 0.1667, 0.1667, 0.3566], ["H", 0.3333, 0.5, 0.3566], ["H", 0.5, 0.8333, 0.3566], ["H", 0.6667, 0.6667, 0.3566], ["H", 0.6667, 0.1667, 0.3566], ["H", 0.8333, 0.5, 0.3566], ["H", 0.0, 0.8333, 0.3566], ["H", 1.0, 0.3333, 0.3566], ["Ga", 0.0035, 0.5022, 0.0008], ["Ga", 0.1661, 0.8346, 0.9991], ["Ga", 0.9966, 0.9963, 0.9993], ["Ga", 0.1597, 0.3255, 0.0009], ["Ga", 0.3326, 0.6655, 0.9999], ["Ga", 0.3356, 0.1644, 0.9988], ["Ga", 0.494, 0.4975, 1.0], ["Ga", 0.6657, 0.8336, 0.0004], ["Ga", 0.5006, 0.9982, 0.9977], ["Ga", 0.6686, 0.3347, 0.001], ["Ga", 0.8293, 0.6652, 0.0037], ["Ga", 0.8344, 0.168, 0.0011], ["N", 0.169, 0.6699, 0.0142], ["N", 0.3367, 0.9996, 0.0137], ["N", 0.1666, 0.1608, 0.0135], ["N", 0.3271, 0.4955, 0.0143], ["N", 0.4993, 0.8337, 0.014], ["N", 0.5006, 0.3333, 0.0141], ["N", 0.6602, 0.6643, 0.0149], ["N", 0.8329, 0.0004, 0.0146], ["N", 0.6648, 0.1653, 0.0136], ["N", 0.8341, 0.4995, 0.0152], ["N", 0.9987, 0.8328, 0.0146], ["N", 0.9987, 0.334, 0.0153], ["Ga", 0.1674, 0.6677, 0.0575], ["Ga", 0.3344, 0.0001, 0.0571], ["Ga", 0.167, 0.1655, 0.0573], ["Ga", 0.3324, 0.4996, 0.0576], ["Ga", 0.4998, 0.8339, 0.0574], ["Ga", 0.4998, 0.3332, 0.0575], ["Ga", 0.6649, 0.6663, 0.0581], ["Ga", 0.8335, 1.0, 0.0578], ["Ga", 0.6657, 0.1658, 0.0574], ["Ga", 0.8336, 0.4995, 0.0584], ["Ga", 0.0009, 0.8342, 0.0579], ["Ga", 1.0, 0.3337, 0.0582], ["N", 0.0, 0.5, 0.0721], ["N", 0.1667, 0.8333, 0.0721], ["N", 0.0, 0.0, 0.0721], ["N", 0.1667, 0.3333, 0.0721], ["N", 0.3333, 0.6667, 0.0721], ["N", 0.3333, 0.1667, 0.0721], ["N", 0.5, 0.5, 0.0721], ["N", 0.6667, 0.8333, 0.0721], ["N", 0.5, 0.0, 0.0721], ["N", 0.6667, 0.3333, 0.0721], ["N", 0.8333, 0.6667, 0.0721], ["N", 0.8333, 0.1667, 0.0721], ["Ga", 0.0, 0.5, 0.1157], ["Ga", 0.1667, 0.8333, 0.1157], ["Ga", 0.0, 0.0, 0.1157], ["Ga", 0.1667, 0.3333, 0.1157], ["Ga", 0.3333, 0.6667, 0.1157], ["Ga", 0.3333, 0.1667, 0.1157], ["Ga", 0.5, 0.5, 0.1157], ["Ga", 0.6667, 0.8333, 0.1157], ["Ga", 0.5, 0.0, 0.1157], ["Ga", 0.6667, 0.3333, 0.1157], ["Ga", 0.8333, 0.6667, 0.1157], ["Ga", 0.8333, 0.1667, 0.1157], ["N", 0.1667, 0.6667, 0.13], ["N", 0.3333, 1.0, 0.13], ["N", 0.1667, 0.1667, 0.13], ["N", 0.3333, 0.5, 0.13], ["N", 0.5, 0.8333, 0.13], ["N", 0.5, 0.3333, 0.13], ["N", 0.6667, 0.6667, 0.13], ["N", 0.8333, 1.0, 0.13], ["N", 0.6667, 0.1667, 0.13], ["N", 0.8333, 0.5, 0.13], ["N", 0.0, 0.8333, 0.13], ["N", 1.0, 0.3333, 0.13], ["Ga", 0.1667, 0.6667, 0.1736], ["Ga", 0.3333, 1.0, 0.1736], ["Ga", 0.1667, 0.1667, 0.1736], ["Ga", 0.3333, 0.5, 0.1736], ["Ga", 0.5, 0.8333, 0.1736], ["Ga", 0.5, 0.3333, 0.1736], ["Ga", 0.6667, 0.6667, 0.1736], ["Ga", 0.8333, 1.0, 0.1736], ["Ga", 0.6667, 0.1667, 0.1736], ["Ga", 0.8333, 0.5, 0.1736], ["Ga", 0.0, 0.8333, 0.1736], ["Ga", 1.0, 0.3333, 0.1736], ["N", 0.0, 0.5, 0.1878], ["N", 0.1667, 0.8333, 0.1878], ["N", 0.0, 0.0, 0.1878], ["N", 0.1667, 0.3333, 0.1878], ["N", 0.3333, 0.6667, 0.1878], ["N", 0.3333, 0.1667, 0.1878], ["N", 0.5, 0.5, 0.1878], ["N", 0.6667, 0.8333, 0.1878], ["N", 0.5, 0.0, 0.1878], ["N", 0.6667, 0.3333, 0.1878], ["N", 0.8333, 0.6667, 0.1878], ["N", 0.8333, 0.1667, 0.1878], ["Ga", 0.0, 0.5, 0.2314], ["Ga", 0.1667, 0.8333, 0.2314], ["Ga", 0.0, 0.0, 0.2314], ["Ga", 0.1667, 0.3333, 0.2314], ["Ga", 0.3333, 0.6667, 0.2314], ["Ga", 0.3333, 0.1667, 0.2314], ["Ga", 0.5, 0.5, 0.2314], ["Ga", 0.6667, 0.8333, 0.2314], ["Ga", 0.5, 0.0, 0.2314], ["Ga", 0.6667, 0.3333, 0.2314], ["Ga", 0.8333, 0.6667, 0.2314], ["Ga", 0.8333, 0.1667, 0.2314], ["N", 0.1667, 0.6667, 0.2457], ["N", 0.3333, 1.0, 0.2457], ["N", 0.1667, 0.1667, 0.2457], ["N", 0.3333, 0.5, 0.2457], ["N", 0.5, 0.8333, 0.2457], ["N", 0.5, 0.3333, 0.2457], ["N", 0.6667, 0.6667, 0.2457], ["N", 0.8333, 1.0, 0.2457], ["N", 0.6667, 0.1667, 0.2457], ["N", 0.8333, 0.5, 0.2457], ["N", 0.0, 0.8333, 0.2457], ["N", 1.0, 0.3333, 0.2457], ["H", 0.3333, 1.0, 0.2684], ["H", 0.1667, 0.1667, 0.2684], ["H", 0.3333, 0.5, 0.2684], ["H", 0.5, 0.8333, 0.2684], ["H", 0.6667, 0.6667, 0.2684], ["H", 0.6667, 0.1667, 0.2684], ["H", 0.8333, 0.5, 0.2684], ["H", 0.0, 0.8333, 0.2684], ["H", 1.0, 0.3333, 0.2684], ["O", 0.8356, 0.1768, 0.9599], ["O", 0.4403, 0.2226, 0.8414], ["O", 0.6635, 0.828, 0.9593], ["O", 0.0371, 0.4067, 0.8114], ["O", 0.6776, 0.8323, 0.6671], ["O", 0.5217, 0.1757, 0.9102], ["O", 0.4618, 0.4665, 0.9594], ["Zr", 0.0613, 0.6317, 0.8051], ["Y", 0.2507, 0.2256, 0.8685], ["O", 0.6494, 0.3326, 0.6638], ["Zr", 0.3725, 0.7817, 0.8668], ["Zr", 0.3019, 0.2641, 0.7524], ["Zr", 0.7363, 0.9399, 0.8735], ["O", 0.9595, 0.9803, 0.9582], ["O", 0.9215, 0.7063, 0.9076], ["O", 0.23, 0.646, 0.8383], ["O", 0.6655, 0.248, 0.7868], ["O", 0.8096, 0.8206, 0.7759], ["O", 0.6768, 0.1396, 0.7209], ["O", 0.1669, 0.8218, 0.786], ["O", 0.9011, 0.5478, 0.7779], ["Y", 0.0718, 0.3689, 0.7601], ["O", 0.2498, 0.3674, 0.7812], ["Zr", 0.2794, 0.5192, 0.8136], ["O", 0.9162, 0.965, 0.9014], ["O", 0.1182, 0.2744, 0.9013], ["O", 0.9708, 0.8423, 0.7272], ["Zr", 0.8185, 0.8048, 0.9333], ["Zr", 0.1654, 0.5681, 0.6943], ["O", 0.4161, 0.9706, 0.7576], ["Y", 0.7747, 0.6114, 0.7521], ["O", 0.5605, 0.9461, 0.8931], ["O", 0.1929, 0.7308, 0.7173], ["O", 0.8223, 0.3797, 0.9077], ["O", 0.3432, 0.4391, 0.8458], ["O", 0.4987, 0.4905, 0.6657], ["O", 0.3675, 0.1676, 0.9581], ["Zr", 0.9785, 0.1472, 0.9299], ["Zr", 0.5896, 0.3635, 0.8125], ["Y", 0.6589, 0.7152, 0.8126], ["Y", 0.56, 0.1255, 0.8629], ["O", 0.1508, 0.3389, 0.6657], ["O", 0.4533, 0.674, 0.7934], ["O", 0.4247, 0.4151, 0.7211], ["O", 0.1404, 0.0462, 0.8384], ["O", 0.3829, 0.6382, 0.9009], ["O", 0.1111, 0.2075, 0.7302], ["O", 0.1507, 0.0549, 0.7678], ["Zr", 0.013, 0.1894, 0.6911], ["O", 0.3775, 0.1534, 0.724], ["O", 0.5446, 0.7622, 0.8521], ["Y", 0.8098, 0.5184, 0.8692], ["O", 0.8111, 0.6571, 0.9627], ["O", 0.8299, 0.1677, 0.6684], ["O", 0.207, 0.0329, 0.898], ["Zr", 0.5119, 0.3467, 0.9332], ["O", 0.9852, 0.6793, 0.8436], ["Y", 0.1969, 0.9114, 0.7388], ["Zr", 0.486, 0.3167, 0.6903], ["O", 0.5199, 0.9888, 0.666], ["O", 0.6592, 0.3731, 0.7243], ["O", 0.3128, 0.8297, 0.9074], ["O", 0.8189, 0.8487, 0.8478], ["Zr", 0.6449, 0.9757, 0.6948], ["O", 0.5167, 0.9943, 0.9549], ["O", 0.8114, 0.1252, 0.9045], ["Zr", 0.9437, 0.0018, 0.7572], ["O", 0.994, 0.0177, 0.6667], ["O", 0.7263, 0.3326, 0.8413], ["O", 0.665, 0.5047, 0.9084], ["O", 0.5264, 0.8042, 0.7187], ["O", 0.6544, 0.7694, 0.9066], ["Zr", 0.4959, 0.8066, 0.9311], ["O", 0.9941, 0.5075, 0.6661], ["O", 0.172, 0.8654, 0.9594], ["O", 0.9109, 0.1482, 0.776], ["Y", 0.8281, 0.2322, 0.8121], ["O", 0.721, 0.0708, 0.844], ["Zr", 0.8475, 0.8242, 0.6915], ["Y", 0.2743, 0.4556, 0.9315], ["O", 0.8705, 0.7022, 0.664], ["O", 0.427, 0.2301, 0.7815], ["Y", 0.5266, 0.5707, 0.8786], ["O", 0.6796, 0.668, 0.7138], ["Y", 0.2836, 0.0296, 0.8099], ["Zr", 0.8691, 0.5381, 0.937], ["O", 0.6867, 0.3483, 0.9585], ["O", 0.0058, 0.5209, 0.9604], ["Y", 0.3737, 0.7487, 0.756], ["O", 0.8453, 0.0015, 0.7155], ["O", 0.6495, 0.5361, 0.8433], ["O", 0.3392, 0.6439, 0.6673], ["O", 0.0035, 0.3722, 0.7139], ["Y", 0.0158, 0.8743, 0.8683], ["Zr", 0.7021, 0.1849, 0.9299], ["Zr", 0.4784, 0.6086, 0.7001], ["O", 0.6185, 0.5233, 0.7853], ["Y", 0.8045, 0.342, 0.6948], ["O", 0.1252, 0.293, 0.9608], ["Zr", 0.5519, 0.1736, 0.7494], ["Zr", 0.3033, 0.9859, 0.929], ["O", 0.3897, 0.3718, 0.9041], ["O", 0.1888, 0.5871, 0.7765], ["O", 0.3385, 0.178, 0.6648], ["O", 0.3848, 0.9451, 0.8431], ["O", 0.3504, 0.6615, 0.9591], ["O", 0.2958, 0.5519, 0.724]]}, "definitions": "The barrier for holes is the channel's valence edge less the insulator's, and that for electrons is the insulator's conduction edge less the channel's. By our own rule, the glass's valence edge passes over one filled level for every 20 anions, which in oxides usually puts it 0.2 to 0.7 eV under the highest, and with nitrogen can put it further. Its conduction edge passes over up to as many empty levels that are spread over fewer than ten atoms.", "notes_on_the_results": {"known_limit": "Against 12 measured cases on GaN and SiC, ten of this method's conduction edges were within about 0.8 eV, as often high as low. MgO's was about 3 eV too low, and that of an oxide of Al and Ti 1.5 eV too high. So a change in the barrier for electrons between insulators was no better than predicting none. "}, "run_times": ["r²SCAN and HSE06 on the channel's crystal (4 atoms): 11 s on 16 vCPUs (Intel Xeon).", "melt, quench and vibrations of the glass with PET-MAD, 6 runs (98 atoms): 1,517 to 1,562 s each on 4 vCPUs (AMD EPYC).", "r²SCAN relaxation of the glass in the DFT code, 6 runs (98 atoms): 111 to 409 s each on 16 vCPUs (AMD EPYC).", "levels of the glass in the DFT code, once with HSE06 and twice with dielectric-dependent PBE0, 6 runs (98 atoms): 197 to 481 s each on 16 vCPUs (AMD EPYC, Intel Xeon).", "melt and quench of the insulator on the channel with PET-MAD, 10 runs (275 atoms): 709 to 1,829 s each on 16 vCPUs (AMD EPYC, Intel Xeon).", "r²SCAN relaxation of the stack in the DFT code, 10 runs (365 atoms): 313 to 678 s each on 16 vCPUs (AMD EPYC, Intel Xeon)."]}